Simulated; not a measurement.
{"formula": "Cd4BeSe5", "space_group": "I-4", "property": "surface energy and band edges", "of": {"face": "(2 1 0)", "termination": "Se, with Cd4BeSe3 at 0.23 Å beneath it as cut"}, "method": {"name": "r²SCAN+rVV10 on a slab, with HSE06 for the band edges that are marked so", "program": "dft", "known_error": "In our tests on ten faces, ionisation energies were on average 0.4 eV off in HSE06 and 0.8 in r²SCAN, and up to 1.1 and 1.7 too low (MgO), and seven faces' affinities 0.3 and 0.4 eV off on average, and up to 0.9 and 1.2; the surface energy is untested."}, "notes": ["The cut breaks 6.5 Cd–Se (2.63 to 2.65 Å) and 1.6 Be–Se (2.25 Å) bonds per nm², for the two new faces together.", "The slab is bare and stoichiometric. A learned potential (PET-OMat) chose its cut and starting positions, from which r²SCAN+rVV10 relaxed it, with its middle held. A reconstruction may have been missed.", "The remaining notes are on the crystal's structure and ground state.", "The gap in r²SCAN+rVV10 is typically 20 to 30% too narrow, by our tests."], "structure": {"cell": {"a": 9.291, "c": 5.929}, "sites": [["Cd", "8g", 0.1036, 0.2903, 0.4995], ["Be", "2a", 0, 0, 0], ["Se", "2c", 0, 0.5, 0.25], ["Se", "8g", 0.085, 0.8198, 0.7844]], "relaxed_in": "r²SCAN+rVV10", "starting_structure": "a calculated one, made by putting other elements into a structure from the Materials Project or the Crystallography Open Database and relaxing it with the learned potential PET-OMat", "slab": {"atoms": 80, "thickness_A": 16.6, "surface_cell": {"a": 5.93, "b": 20.78, "gamma": 90.0}}}, "values": {"surface_energy_J_per_m2": 0.5, "ionisation_energy_eV": 6.04, "electron_affinity_eV": 4.56, "ionisation_energy_hse06_eV": 6.31, "electron_affinity_hse06_eV": 4.34, "gap_at_face_eV": 1.48, "tensile_surface_stress_averaged_over_directions_N_per_m": 0.2, "outer_atoms_move_out_from_slab_middle_A": {"Se": 0.11}}, "ground_state": {"method": "r²SCAN+rVV10", "program": "dft", "energy_above_hull_meV_per_atom": 15, "magnetic_order": "none"}, "run_times": {"this_property": ["The learned potential PET-OMat, first guess at the structure, which DFT may not use (10 atoms): 8 s on 4 vCPUs (Intel Xeon).", "The learned potential PET-OMat, screening and relaxations of candidate slabs, 4 runs (at most 128 atoms): from 49 s (1 face) to 5.5 min (15 faces) on 16 vCPUs (AMD EPYC), summing to 9.0 min.", "r²SCAN+rVV10 relaxation in a fixed cell, 2 runs (50 atoms, 3 k-points, cell with vacuum, 4 steps): 5 s each on one H100 GPU.", "r²SCAN+rVV10 relaxation in a fixed cell, 4 runs (cell with vacuum): from 39 s (60 atoms, 6 k-points, 6 steps) to 3.0 min (40 atoms, 6 k-points, 22 steps) on 16 vCPUs, summing to 5.6 min.", "r²SCAN+rVV10 single point, 6 runs: from 15 s (10 atoms, 45 k-points) to 3.0 min (50 atoms, 4 k-points, cell with vacuum) on 4 vCPUs, summing to 6.0 min.", "r²SCAN+rVV10 single point, 13 runs: from 9 s (50 atoms, 2 k-points, cell with vacuum) to 2.0 min (50 atoms, 64 k-points, cell with vacuum) on 16 vCPUs, summing to 11 min.", "r²SCAN+rVV10 single point with band energies, 3 runs (cell with vacuum): from 3.1 min (80 atoms, 4 k-points, bands at 13 k-points) to 3.8 min (80 atoms, 6 k-points, bands at 17 k-points) on 16 vCPUs (Intel Xeon), summing to 10 min.", "r²SCAN+rVV10 single point with band energies, 2 runs (10 atoms, bands at 1 k-point): 13 s (45 k-points) and 19 s (81 k-points) on 4 vCPUs (Intel Xeon).", "HSE06 single point, 4 runs: from 21 s (10 atoms, 81 k-points) to 3.8 min (50 atoms, 2 k-points, cell with vacuum) on 16 vCPUs, summing to 6.9 min.", "Together these used 12 vCPU-hours and 10 s of an H100.", "These runs were for 5 cuts of its faces together."]}}